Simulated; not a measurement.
{"formula": "CsYGe2Cl8", "space_group": "P-1", "property": "electric field gradients and quadrupole couplings", "method": {"name": "r²SCAN+rVV10", "program": "dft", "known_error": "In our tests on 74 crystals, 83 quadrupole couplings of various elements lay typically 10% from the measured ones, and within 25% four times in five, though small ones can be far off."}, "notes": ["The gradients are for atoms at rest. Vzz is the tensor's principal value of largest size. A coupling is the size of eQVzz/h, for the isotope's tabulated quadrupole moment Q (Stone, IAEA, INDC(NDS)-0833, 2021). A site's number counts its element's sites in the structure's order.", "The remaining notes are on the crystal's structure and ground state.", "The gap of a halide in r²SCAN+rVV10 is typically 25 to 35% too narrow, by our tests."], "caution": "Some of these results are doubtful; see the notes after them.", "values": {"sites": {"Cs": {"Vzz_1e21_V_per_m2": 6.38, "asymmetry": 0.72, "isotope": "133Cs", "quadrupole_coupling_size_MHz": 0.529, "highest_NQR_line_MHz": 0.107}, "Y": {"Vzz_1e21_V_per_m2": 6.73, "asymmetry": 0.96}, "Ge": {"Vzz_1e21_V_per_m2": -16.6, "asymmetry": 0.16, "isotope": "73Ge", "quadrupole_coupling_size_MHz": 78.5, "highest_NQR_line_MHz": 13.1}, "Cl1": {"Vzz_1e21_V_per_m2": 12.5, "asymmetry": 0.28, "Vzz_axis": "towards a neighbouring Ge", "isotope": "35Cl", "quadrupole_coupling_size_MHz": 24.8, "highest_NQR_line_MHz": 12.5}, "Cl2": {"Vzz_1e21_V_per_m2": 5.66, "asymmetry": 0.49, "Vzz_axis": "towards a neighbouring Ge", "isotope": "35Cl", "quadrupole_coupling_size_MHz": 11.2, "highest_NQR_line_MHz": 5.81}, "Cl3": {"Vzz_1e21_V_per_m2": 16.1, "asymmetry": 0.11, "Vzz_axis": "towards a neighbouring Ge", "isotope": "35Cl", "quadrupole_coupling_size_MHz": 31.8, "highest_NQR_line_MHz": 15.9}, "Cl4": {"Vzz_1e21_V_per_m2": 7.14, "asymmetry": 0.78, "Vzz_axis": "towards a neighbouring Ge", "isotope": "35Cl", "quadrupole_coupling_size_MHz": 14.1, "highest_NQR_line_MHz": 7.73}}}, "structure": {"cell": {"a": 5.932, "b": 7.268, "c": 8.961, "alpha": 84.02, "beta": 103.74, "gamma": 100.72}, "sites": [["Cs", "1a", 0, 0, 0], ["Y", "1b", 0, 0, 0.5], ["Ge", "2i", 0.4438, 0.6304, 0.3061], ["Cl", "2i", 0.0892, 0.7154, 0.3619], ["Cl", "2i", 0.2039, 0.2505, 0.3282], ["Cl", "2i", 0.3056, 0.628, 0.0515], ["Cl", "2i", 0.3853, 0.0213, 0.7235]], "relaxed_in": "r²SCAN+rVV10", "starting_structure": "a calculated one from the Alexandria database"}, "ground_state": {"method": "r²SCAN+rVV10", "program": "dft", "energy_above_hull_meV_per_atom": 65, "magnetic_order": "none"}, "notes_on_the_results": {"notes": ["By Löwdin's projections, Cl1's p orbital along the axis of Vzz holds 1.64 electrons, and the two across it 1.88 each on average; Cl3's p orbital along the axis of Vzz holds 1.58 electrons, and the two across it 1.89 each on average; Cl4's p orbital along the axis of Vzz holds 1.70 electrons, and the two across it 1.85 each on average. These counts move charge from anions to cations, so they compare only between sites with like neighbours, and to about 0.03 electron. In our tests such counts followed large changes of a gradient, but not always those of about 10%.", "Where the asymmetry is near 1, Vzz's sign and axis say little.", "The remaining notes are on the crystal's structure and ground state.", "The crystal's relaxation moved far from the starting structure."]}, "run_times": {"this_property": ["r²SCAN+rVV10 single point with electric field gradients (12 atoms, 120 k-points): 14 s on 16 vCPUs (Intel Xeon).", "r²SCAN+rVV10 single point (12 atoms, 120 k-points): 25 s on 16 vCPUs (Intel Xeon).", "Together these used 10 vCPU-minutes."]}}